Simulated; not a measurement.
{"formula": "Cs2PoBr6", "space_group": "Fm-3m", "property": "Bader charges", "method": {"name": "r²SCAN+rVV10, with Bader's analysis of the density", "program": "our DFT code", "known_error": "In our tests on over 100 crystals, our DFT code's and VASP's mean charges of an element differed by 0.01 e in the median, and by about 0.3 e at most, in perchlorates, where our DFT code's match a calculation with all the electrons."}, "notes": ["A Bader charge is not an oxidation state: in a salt it's usually smaller, and in an alloy it also counts how the atoms share the space.", "Our own script averages the atoms' charges, and gives any maximum of the density on a bond between two like atoms of a non-metal or metalloid to those atoms.", "The values leave out spin–orbit coupling.", "The remaining notes are on the crystal's structure and ground state.", "Nearly all the compounds of Po from which the hull is built are copies of like elements' compounds, so a missing competing phase is likelier than usual.", "Without spin–orbit coupling, the gap in r²SCAN+rVV10 of a compound of Pb, Bi or Po can be far wider than the real one, as it is in PbTe and Bi₂Te₃.", "With spin–orbit coupling a gap in r²SCAN+rVV10 is usually too narrow, so it needn't be nearer the real one than the gap without."], "structure": {"cell": {"a": 10.953}, "sites": [["Cs", "8c", 0.25, 0.25, 0.25], ["Po", "4a", 0, 0, 0], ["Br", "24e", 0.2526, 0, 0]], "relaxed_in": "r²SCAN+rVV10", "starting_structure": "a calculated one from the Materials Cloud three-dimensional crystals database, as copied in the data set Massive Atomic Diversity"}, "values": {"mean_charges_e": {"Cs": 0.86, "Po": 1.64, "Br": -0.56}, "mean_basin_volumes_Å3": {"Cs": 38.6, "Po": 20.4, "Br": 38.5}}, "ground_state": {"method": "r²SCAN+rVV10", "program": "our DFT code", "energy_above_hull_meV_per_atom": 0, "magnetic_order": "none"}, "run_times": {"this_property": ["Our DFT code, r²SCAN+rVV10 single point with Bader charges (9 atoms, 5×5×5 k-mesh): 17 s on 4 vCPUs (AMD EPYC)."]}}